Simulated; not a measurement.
{"material": "amorphous Si₆₀N₄₀ at 2.742 g/cm³", "nominal_atomic_percent": {"N": 40.0, "Si": 60.0}, "how_its_cells_were_made": "Learned potentials (NEPs) cooled 6 melts of about 100 atoms (starting temperature 3200 to 3600 K) at 5.8 to 89 K/ps, at the stated density. Of several coolings of each, the amorphous one of lowest energy was annealed by the learned potential PET-MAD. The amorphous ones were 6 from NEP89. VASP, in r²SCAN+rVV10 without spin, then relaxed each glass's atoms at 0 K. Springs hindered gas molecules from forming while it was hot. The density is an input. So fast a quench leaves far more dangling bonds than a real film has, and the composition may really crystallise or unmix.", "cell": "Number 5 of 6. One cell's values scatter about the glass's.", "atoms_in_the_cell": {"N": 40, "Si": 60}, "structure": {"method": "A learned potential's quench, last relaxed in r²SCAN+rVV10 by our DFT code.", "cubic_cell_side_angstrom": 11.079, "positions_angstrom": {"N": [[1.92, 9.54, 8.63], [7.4, 2.41, 10.66], [8.32, 6.13, 4.22], [6.04, 7.65, 4.17], [6.2, 10.99, 10.27], [3.95, 10.27, 1.09], [7.44, 7.15, 6.61], [8.83, 0.31, 9.41], [8.68, 4.85, 0.28], [0.11, 2.12, 7.56], [5.06, 1.68, 1.02], [8.01, 8.96, 2.84], [4.41, 5.63, 3.51], [1.62, 2.79, 9.76], [1.67, 8.77, 0.2], [4.17, 3.03, 3.31], [10.51, 6.99, 0.24], [9.62, 5.31, 6.58], [10.12, 2.45, 10.45], [10.41, 9.16, 9.55], [9.82, 9.52, 4.86], [3.57, 8.3, 4.82], [9.15, 0.17, 1.14], [7.62, 8.98, 8.71], [7.01, 4.41, 6.51], [8.24, 0.62, 3.71], [0.13, 4.68, 9.06], [2.16, 2.37, 1.28], [2.06, 4.97, 2.38], [8.59, 2.16, 6.13], [6.79, 6.35, 2.01], [10.59, 8.96, 2.11], [3.49, 7.69, 2.11], [9.04, 6.72, 8.96], [6.13, 4.13, 1.27], [3.35, 0.98, 10.11], [6.77, 1.93, 8.12], [8.28, 8.7, 0.12], [0.59, 0.27, 10.6], [8.74, 3.86, 8.65]], "Si": [[7.02, 5.44, 0.55], [4.08, 7.78, 6.59], [0.01, 2.92, 9.06], [9.53, 7.83, 10.22], [4.46, 7.33, 3.55], [9.75, 5.26, 8.33], [9.0, 9.48, 1.51], [4.42, 11.02, 6.87], [1.41, 0.14, 3.7], [3.49, 10.9, 2.69], [11.01, 5.39, 5.5], [6.86, 9.33, 10.26], [7.44, 7.35, 3.23], [7.83, 3.11, 7.37], [9.12, 9.92, 8.54], [8.71, 3.44, 10.34], [3.16, 4.42, 3.61], [0.92, 9.72, 10.01], [10.13, 3.11, 2.69], [1.76, 7.77, 4.53], [3.64, 9.32, 8.31], [2.23, 11.06, 5.9], [0.33, 2.12, 4.27], [5.8, 6.11, 9.65], [0.07, 9.35, 3.74], [5.75, 3.15, 4.21], [9.96, 0.73, 10.73], [0.53, 7.91, 1.18], [4.83, 8.17, 10.09], [5.27, 4.03, 6.25], [7.52, 7.28, 8.31], [3.78, 4.82, 9.19], [1.69, 3.77, 5.33], [8.06, 5.7, 5.89], [6.51, 10.38, 5.72], [10.22, 1.49, 6.23], [4.41, 10.03, 4.65], [1.83, 2.07, 6.99], [6.57, 2.48, 1.1], [1.86, 1.48, 10.9], [7.38, 1.43, 5.01], [4.68, 0.37, 11.07], [1.19, 9.25, 7.05], [10.15, 5.49, 1.07], [3.69, 1.99, 2.06], [5.12, 2.06, 7.58], [8.27, 10.01, 4.22], [3.36, 8.7, 0.7], [7.26, 1.1, 9.56], [1.56, 4.6, 10.18], [2.01, 6.7, 2.47], [3.29, 2.35, 8.91], [0.98, 3.99, 1.37], [9.74, 5.39, 3.45], [6.23, 8.13, 5.86], [3.5, 5.57, 7.0], [10.18, 10.19, 6.46], [1.4, 6.84, 6.61], [5.92, 4.96, 2.78], [8.49, 1.44, 2.21]]}}, "density": {"method": "It's an input.", "g_per_cm3": 2.74}, "pressure": {"method": "The static pressure at that density, in r²SCAN+rVV10 by our DFT code.", "known_error": "It was within 1.5 GPa of VASP's in 19 films. It depends on the quench, and isn't a prediction of a deposited film's stress.", "gpa": -1.0}, "thermal_conductivity": {"method": "Calculated by the harmonic theory of Allen and Feldman, in r²SCAN+rVV10 without spin, by our plane-wave PAW DFT code. That relaxed the cell's atoms again at its volume, to 0.003 eV/Å, and found its force constants by perturbation theory, at 500 eV and the k-point (¼, ¼, ¼). They were interpolated to 4×4×4 wavevectors. The long-ranged forces of the Born charges are left out in this cell, where the filled and empty levels at that k-point, which may be a defect's, lie within 0.5 eV, and the levels there are smeared by 0.05 eV. A mode's diffusivity sums its couplings to the others by the heat flux, and we gave that sum's delta function a Gaussian's standard deviation of 1.5 meV, which is four spacings of the lower half of the modes. The modes have Bose–Einstein statistics, and the structure is frozen at every temperature. Anharmonicity, the long free paths of sound waves, any electrons' heat and a film's interfaces are left out.", "known_error": "It failed its check, and can read far too low. For 17 films of silicon nitride, silicon and carbon at room temperature, it gave a median 0.7 of the measured value, and 0.4 to 1.0 for eight in ten. It told them apart no better than one constant does. Hydrogenated silicon came out at a third of the measured value, and a bulk diamond-like carbon at under a tenth. Three carbon films read 0.8 to 1.5 at room temperature, and 0.4 to 0.9 at 100 K.", "cautions": ["Some of these results are doubtful; see the notes after them."], "at_300_k_w_per_m_k": 1.08, "along_x_y_and_z_at_300_k_w_per_m_k": [1.09, 1.11, 1.04], "by_temperature_w_per_m_k": {"100 K": 0.489, "150 K": 0.733, "200 K": 0.896, "250 K": 1.0, "300 K": 1.08, "400 K": 1.17, "500 K": 1.22, "600 K": 1.25}, "notes_on_the_results": {"cautions": ["In this cell, halving or doubling the Gaussian changes the value at 100 K by 19%."]}}, "run_times": ["r²SCAN+rVV10 relaxation, perturbation theory and Allen–Feldman sums in our DFT code (100 atoms): 985 s on 16 vCPUs (AMD EPYC)."]}